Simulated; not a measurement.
{"formula": "Ta6Fe5Rh", "space_group": "Immm", "property": "magnetic ground state among collinear orders", "method": {"name": "r²SCAN", "program": "dft", "known_error": "On metals of V to Ni other than oxides and halides in our tests, it told rightly whether a magnet has a net moment or is an antiferromagnet in 82 of 96, made strong magnets' net moments 14% too large on average, and gave moments to 13 of 22 that have no magnetic order. Its competing phases and elements may have used any of our builds. Put on one zero, their energies agreed within 0.13 meV per atom in nine of ten, but about one magnetic run in fifty ended in another state."}, "notes": ["The moments are spins alone, and a site's is that within a sphere whose radius is about 0.4 of its atom's shortest bond.", "A label such as Ta1 counts that element's sites, in the structure's order.", "The values with spin–orbit coupling rest on a further run, with no atom moved and the spins started along c. All the others leave it out.", "The polarisation is averaged over about 0.1 eV.", "Moments that are too large can reverse the polarisation's sign, as they do in iron.", "r²SCAN puts the magnetic metals Cr, Fe and Co too low in energy beside many of their compounds, so one that has been made can seem unstable, most of all where that element is among its competing phases.", "In our tests r²SCAN made most magnetic metals' net moments too large, a few by over half. A weak moment can be several times too large, and even a large one may not be real."], "caution": "Some of these results are doubtful; see the notes after them.", "structure": {"cell": {"a": 4.361, "b": 6.187, "c": 13.065}, "sites": [["Ta", "4g", 0, 0.2416, 0], ["Ta", "8l", 0, 0.2543, 0.3297], ["Fe", "2b", 0, 0.5, 0.5], ["Fe", "4i", 0, 0, 0.1656], ["Fe", "4j", 0.5, 0, 0.3352], ["Rh", "2c", 0.5, 0.5, 0]], "relaxed_in": "r²SCAN", "starting_structure": "a calculated one from the Alexandria database"}, "values": {"magnetic_order": "ferromagnetic", "kind_of_order_is_decided_in_this_method": true, "net_moment_μB_per_formula_unit": 6.43, "magnetisation_T": 0.43, "site_moments_μB": {"Ta1": -0.2, "Ta2": -0.22, "Fe1": 1.79, "Fe2": 1.75, "Fe3": 1.78, "Rh": 0.24}, "spin_polarisation_at_fermi_level_percent": 57, "with_spin_orbit": {"sizes_of_spin_moments_μB": {"Ta": 0.21, "Fe": 1.77, "Rh": 0.25}, "net_spin_moment_μB_per_formula_unit": 6.48}, "without_it_on_the_same_k_points": {"sizes_of_spin_moments_μB": {"Ta": 0.22, "Fe": 1.76, "Rh": 0.24}, "net_spin_moment_μB_per_formula_unit": 6.38}, "list_of_orders": [{"order": "parallel spins", "energy_meV_per_magnetic_atom": 0}, {"order": "spins opposed in 1/4 of the Fe1–Fe2 pairs at 3.07 Å, 1/8 of the Fe2–Fe3 pairs at 3.10 Å and half of the Fe1–Fe3 pairs at 4.38 Å", "energy_meV_per_magnetic_atom": 29}, {"order": "spins opposed in none of the Fe1–Fe2 pairs at 3.07 Å, half of the Fe2–Fe3 pairs at 3.10 Å and none of the Fe1–Fe3 pairs at 4.38 Å", "energy_meV_per_magnetic_atom": 36}, {"order": "spins opposed in all of the Fe1–Fe2 pairs at 3.07 Å, none of the Fe2–Fe3 pairs at 3.10 Å and all of the Fe1–Fe3 pairs at 4.38 Å", "energy_meV_per_magnetic_atom": 38}]}, "ground_state": {"method": "r²SCAN", "program": "dft", "energy_above_hull_meV_per_atom": 73}, "notes_on_the_results": {"notes": ["By their coarse meshes of k-points, the list's energies can be several meV off.", "This is the lowest state found from 29 collinear starts. The list's distances and energies, per Fe, are from rougher runs with fewer k-points, on the structure relaxed from parallel spins. With the two compared states relaxed and with the full k-points, the best other state of short period (spins opposed in none of the Fe1–Fe2 pairs at 3.07 Å, 1/4 of Fe2–Fe3 at 3.10 Å and none of Fe1–Fe3 at 4.38 Å) lies 30 meV per Fe higher. An order that turns over less often, as with two layers up and two down, or unevenly, as with one spin in four, lies closer to parallel spins, at +21 meV per Fe with the full k-points, but isn't counted as the best other state. The list leaves out further states, from +37 up."]}}